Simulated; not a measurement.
{"formula": "B2AsP", "space_group": "P-4m2", "property": "infrared spectrum", "method": {"name": "r²SCAN, from the harmonic vibrations at Γ and the Born charges", "program": "dft", "known_error": "In our tests of r²SCAN on 200 measured infrared and Raman lines of 41 crystals, half of the frequencies were within 1.6% and nine in ten within 7%, soft ones worst, but no intensity was compared with a measurement."}, "notes": ["By symmetry, the optical modes are A1, seen in Raman spectra alone; and 2B2 + 3E, seen in both Raman and infrared spectra.", "Only a few kinds of bond are examined in naming a mode's motion, so it may also stretch others.", "The lines are at their harmonic, transverse frequencies. Stability away from Γ wasn't calculated. Intensities are areas, averaged over directions and for a mole of the formula as it's written. A relative one has the largest as 100, and is null where symmetry forbids the line. Brackets give the direction of the field that is absorbed. Only the main shares of the kinetic energy are given.", "The remaining notes are on the crystal's structure and ground state.", "The gap in r²SCAN is typically 20 to 30% too narrow, by our tests."], "structure": {"cell": {"a": 3.293, "c": 4.661}, "sites": [["B", "2g", 0, 0.5, 0.2624], ["As", "1a", 0, 0, 0], ["P", "1c", 0.5, 0.5, 0.5]], "relaxed_in": "r²SCAN", "starting_structure": "a calculated one from the Alexandria database"}, "values": {"infrared_active_lines": 5, "strongest_line_cm-1": 761, "its_intensity_km_per_mol": 81.8, "total_intensity_km_per_mol": 126, "highest_polar_longitudinal_frequency_cm-1": 766, "lines": [{"frequency_cm-1": 261, "symmetry": "E (⊥ c)", "relative_intensity": 1, "raman_active": true, "kinetic_energy": "P 52%, As 32%, B 15%"}, {"frequency_cm-1": 428, "symmetry": "B2 (∥ c)", "relative_intensity": 0, "raman_active": true, "kinetic_energy": "P 56%, As 38%"}, {"frequency_cm-1": 664, "symmetry": "E (⊥ c)", "relative_intensity": 2, "raman_active": true, "kinetic_energy": "B 90%", "motion": "stretches B–As"}, {"frequency_cm-1": 761, "symmetry": "E (⊥ c)", "relative_intensity": 100, "raman_active": true, "kinetic_energy": "B 77%, P 19%", "motion": "stretches B–P"}, {"frequency_cm-1": 763, "symmetry": "B2 (∥ c)", "relative_intensity": 51, "raman_active": true, "kinetic_energy": "B 77%, P 20%", "motion": "stretches B–P and B–As"}, {"frequency_cm-1": 765, "symmetry": "A1", "relative_intensity": null, "raman_active": true, "kinetic_energy": "B 100%", "motion": "stretches B–As and B–P"}]}, "ground_state": {"method": "r²SCAN", "program": "dft", "energy_above_hull_meV_per_atom": 29, "magnetic_order": "none"}, "notes_on_the_results": {"notes": ["The Born charges, as means over directions and each element's atoms, are −0.43 for B, 0.47 for As and 0.40 for P."]}, "run_times": {"this_property": ["r²SCAN DFPT Γ-point phonons, permittivity and Born charges with their ground state (4 atoms, 490 k-points, 1,690-point k-mesh for the density and further k-points of its own for the field's response): 53 s on 4 vCPUs (AMD EPYC)."]}}